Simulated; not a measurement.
{"formula": "LaGaI4", "space_group": "C2/m", "property": "refractive index and optical absorption", "method": {"name": "r²SCAN+rVV10 by independent particles, moved to HSE06's gap, without excitons, local fields, phonons or spin–orbit coupling", "program": "dft", "known_error": "In our tests on 54 crystals with direct gaps over 1.2 eV, it missed the refractive index measured below the gap by 3% on average, while Abbe numbers were about a quarter too high, and absorption near the edge was often only half the measured."}, "notes": ["Local fields would lower the index and the absorption most for light polarised perpendicular to its layers. In our tests on four layered semiconductors, that index less the one within the layers was 0.2 to 0.6 too high, so a large birefringence may be half the real one, and a small one many times too small or of the wrong sign. If p, d or f levels of I form a band edge, spin–orbit coupling mixes them, which can brighten a weak or forbidden transition, though not one that parity forbids, and can shrink the spread between polarisations. r²SCAN+rVV10 misplaces the f levels of La, so the transitions from or to them are unreliable.", "The onsets share the error of HSE06's gap. In our tests on 31 oxides and halides of Zn, Cd, Ga, In, Ge, Sn or Sb, HSE06's gap was nearly always narrower than the measured one, by 0.55 eV on average.", "Coordinates of k are in the reciprocal axes of the conventional cell.", "The remaining notes are on the crystal's structure and ground state.", "The gap of a halide in r²SCAN+rVV10 is typically 25 to 35% too narrow, by our tests."], "caution": "Some of these results are doubtful; see the notes after them.", "values": {"refractive_index_at_long_wavelengths": 2.23, "electronic_permittivity": 4.98, "refractive_index_at_589_nm": 2.39, "refractive_index_at_589_nm_by_polarisation": {"nearly perpendicular to the bc plane": 2.27, "along b": 2.39, "at 4° from c": 2.5}, "birefringence_at_long_wavelengths": 0.158, "birefringence_at_589_nm": 0.231, "abbe_number": null, "onset_of_direct_absorption_at_1_per_μm_eV": 2.85, "onset_above_band_gap_eV": 0.72, "onset_of_direct_absorption_at_10_per_μm_eV": 3.31, "direct_absorption_at_589_nm_per_μm": 0, "efficiency_of_an_ideal_solar_cell_0.5_μm_thick_by_direct_absorption_percent": 5.7}, "structure": {"cell": {"a": 15.832, "b": 4.634, "c": 8.079, "beta": 120.02}, "sites": [["La", "2a", 0, 0, 0], ["Ga", "2d", 0, 0.5, 0.5], ["I", "4i", 0.1263, 0, 0.8043], ["I", "4i", 0.3682, 0, 0.7099]], "relaxed_in": "r²SCAN+rVV10", "starting_structure": "a calculated one from the Alexandria database"}, "ground_state": {"method": "r²SCAN+rVV10", "program": "dft", "energy_above_hull_meV_per_atom": 93, "magnetic_order": "none"}, "notes_on_the_results": {"notes": ["Every transition is moved up by 0.36 eV, which makes the least direct gap 2.14 eV, as in HSE06. That is also its band gap, to within 0.02 eV.", "The transition across r²SCAN+rVV10's least direct gap, at the zone-boundary point k = (0, 0, 0.5), is weak: its Kane energy 2|p|²/m is 0.02 eV, as a mean over polarisations. The first transition at that point whose mean Kane energy is 1 eV or more lies 1.42 eV higher.", "Direct absorption that is under 1 per μm, but can still matter in a thick piece, begins at the least direct gap of 2.14 eV.", "Some polarisation reaches 1 per μm at 2.81 eV, and at 2.99 eV all of them do, a spread of 0.18 eV. The first polarisation lies at 10° from c and the last at 18° from a, 88° apart.", "Up to 9 eV, the mean ε₂, smoothed by 0.1 eV, has peaks of 3.4 at 3.6 eV, 7.3 at 5.0 eV, 8.2 at 5.9 eV and 7.1 at 6.7 eV.", "The mean index rises by 0.1468 from 656 to 486 nm, for an Abbe number of 9.4, which doesn't count, since the crystal absorbs at or near those wavelengths.", "Sunlight (AM1.5G) offers 11.8 mA/cm² above the band gap of 2.13 eV, of which a film 500 nm thick on a mirror, with no reflection at its front, absorbs 3.5. With only the radiative loss of a perfect absorber with that gap, a film's efficiency would be 5.7%.", "Spin–orbit coupling, which is left out, narrows the least direct gap by 0.07 eV, and may move the onsets by as much. The absorption at 589 nm could then be much stronger."]}, "run_times": {"this_property": ["HSE06 single point with band energies (6 atoms, 45 k-points, bands at 8 k-points): 11 s on 16 vCPUs (Intel Xeon).", "r²SCAN+rVV10 single point with independent-particle optics (6 atoms, 72 k-points, 36-point k-mesh for the optics, 101 bands, k·p interpolation between the k-points): 40 s on 4 vCPUs (AMD EPYC).", "r²SCAN+rVV10 single point with independent-particle optics (6 atoms, 72 k-points, 1 k-point for the optics, 27 empty bands): 22 s on 4 vCPUs (AMD EPYC).", "Together these used 7.1 vCPU-minutes."]}}